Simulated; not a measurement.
{"formula": "SrRuO3", "space_group": "Pnma", "property": "dilute substitutional solute", "of": {"solute": "Al"}, "method": {"name": "r²SCAN supercell, relaxed in a fixed cell and corrected for its strain", "program": "dft", "known_error": "In pure non-magnetic metals, plain r²SCAN missed 22 measured heats of solution by 0.13 eV on average and up to 0.5, 32 changes of volume by 0.6 Å³ and up to 3.8, with transition metals' the worst, and 18 bindings with a vacancy by 0.07 eV and up to 0.2, and all three heats at saturation were 0.3 to 0.7 eV too high; no compound was checked; no magnet was checked in this functional."}, "notes": ["One atom of Al took the place of one of Ru or Sr or O in a ferromagnetic supercell of 80 atoms that repeats every 11.1 Å, and the atoms were relaxed in the fixed cell. Each of four unlike sites was calculated.", "No site between the atoms was calculated. Each relaxation kept its starting symmetry, so a lower form with less would have been missed. Zero-point motion and the entropy of vibrations are left out.", "An element's sites are numbered in the order in which the structure lists them.", "The remaining notes are on the crystal's structure and ground state.", "Without a U, r²SCAN can turn an insulating oxide or halide with moments into a metal.", "r²SCAN can give a metal moments that are too large, or that the real one lacks, and can choose the wrong order."], "caution": "The crystal's structure or ground state is in some doubt; see the notes after the results.", "structure": {"cell": {"a": 5.544, "b": 7.846, "c": 5.579}, "sites": [["Sr", "4c", 0.0231, 0.25, 0.4966], ["Ru", "4a", 0, 0, 0], ["O", "4c", 0.4957, 0.25, 0.5564], ["O", "8d", 0.2208, 0.5294, 0.721]], "relaxed_in": "r²SCAN", "starting_structure": "a calculated one from the Materials Project"}, "values": {"replaces": "Ru", "heat_of_solution_from_its_element_eV": -6.82, "chemical_potential_of_the_replaced_atom_for_that_heat_from_its_element_eV": -1.27, "heat_of_solution_at_saturation_eV": 0.08, "change_of_volume_Å3_per_solute_atom": -6.8}, "ground_state": {"method": "r²SCAN", "program": "dft", "energy_above_hull_meV_per_atom": 0, "magnetic_order": "ferromagnetic"}, "notes_on_the_results": {"notes": ["Its heat of solution on Ru is −6.82 eV, counted from fcc Al (space group Fm-3m), so dissolving it gives off heat. That is for the growth of the host that favours the solute most, with a chemical potential, counted from the element at 0 K, of −1.27 eV for Ru, in equilibrium with solid Sr₅Ru₄O₁₅ (structure by analogy). It would be −2.46 eV on Sr, 2.80 eV on O1 and 3.26 eV on O2, in the growth that favours each. So those differences aren't site preferences. In a growth in which the host is poorest in Ru, the Al prefers the site of Ru to that of Sr by 4.36 eV. In a growth in which the host is poorest in Sr, the Al prefers the site of Ru to that of Sr by 4.36 eV. In a growth in which the host is poorest in O, the Al prefers the site of Ru to that of Sr by 4.30 eV. At saturation the heat on Ru is 0.08 eV, with chemical potentials, counted from the elements at 0 K, of −5.64 eV for Al and 0.00 eV for Ru, in equilibrium with solid Sr₂AlRuO₆ from Alexandria. That heat depends on how stable solid Sr₂AlRuO₆ really is, for which only a predicted structure was used. The higher that is, the less dissolves.", "Relaxing moves the nearest atoms: 6 O by 0.06 Å inwards on average. By the cell's stress and the host's bulk modulus, each atom of Al would shrink the crystal by 6.8 Å³, or 56% of a mean atom's volume. For the fixed cell's strain, 0.02 eV has been taken off its energy there. The Al has next to no moment. It changes the crystal's net moment by −1.00 μB.", "With the Al on O1, a check fails. Of the 35 atoms over 5.0 Å away, it moves 1 by more than the 0.5 Å that is allowed. The largest such move is O's 0.52 Å, so the supercell may be too small for it, or the crystal unstable. That bears on no value, but does on any figure above for that site or pair.", "The remaining notes are on the crystal's structure and ground state.", "The ground state leaves out spin–orbit coupling, which is strong on Ru, and can change or remove the moments, and with them the order and any gap."]}, "run_times": {"this_property": ["Choice of a supercell: 3 s on 16 vCPUs (AMD EPYC).", "r²SCAN single point (20 atoms, 576 k-points, spin-polarised): 87 s on 4 vCPUs (Intel Xeon 6975P-C).", "r²SCAN single point, 5 runs (spin-polarised): from 32 s (20 atoms, 576 k-points) to 10 min (80 atoms, 144 k-points) on 16 vCPUs (AMD EPYC), summing to 26 min.", "r²SCAN single point (80 atoms, 144 k-points, spin-polarised): 7.8 min on 32 vCPUs (AMD EPYC).", "r²SCAN relaxation in a fixed cell, 8 runs (80 atoms, 16 k-points, spin-polarised): from 84 s (5 steps) to 7.0 min (17 steps) on 16 vCPUs (AMD EPYC), summing to 23 min.", "Together these used 18 vCPU-hours.", "Its runs, timed or not, include those on the perfect crystal, but not any shared ones behind its elements' energies and its competing phases."]}}